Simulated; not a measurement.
{"formula": "TbNbO4", "space_group": "C2/c", "property": "phonon spectrum", "method": {"name": "harmonic phonons by finite displacements in r²SCAN", "program": "Our DFT code for the forces and phonopy 4.13 for the interpolation, with our own scripts for the force constants and sums", "known_error": "In our tests of r²SCAN on insulators without moments, the highest optical frequency at Γ, without any longitudinal shift, was typically 1.3% from the measured one (91 crystals) and the entropy at 298 K 1.2% (62), with nine in ten within about 6 and 4%, but one soft polar mode was 30% too low."}, "notes": ["The force constants are from frozen waves at 6 distinct wavevectors, on a superlattice that is at least 10 Å across.", "The LO–TO splitting is from Born charges and ε∞ found by perturbation theory in our DFT code with r²SCAN.", "The optical frequencies at Γ are without the shift of the longitudinal modes.", "The sums over the modes are given whether or not the crystal survives to each temperature, and leave out anharmonicity and thermal expansion.", "The sums also lack the part of the 4f electrons that are held in the core.", "An instability between the calculated wavevectors could be missed, as could a weak one to a uniform strain.", "The Debye temperature is that of a Debye spectrum with the same mean frequency, and can lie far from the usual one, which rests on the sound waves.", "The dispersion's lines are in the reciprocal axes of the conventional cell, and run from Γ up to the wave that doubles the primitive cell. A point with * is interpolated, which is least sure for the lowest branches, and can make a real mode imaginary. At ζ = 0 the longitudinal modes have their shift for that direction.", "Wavevectors q are in the reciprocal axes of the conventional cell. After ≡ comes the shortest equivalent one.", "Our tests of these vibrations against measurement had no crystal with a partly filled 4f shell in the core.", "The remaining notes are on the crystal's structure and ground state.", "Tb is calculated as trivalent, with its 4f electrons held in the core, so their moment and levels are left out. Its PAW file is pslibrary's, regenerated with an added f projector that was set by agreement with VASP.", "Tb's filled 4f level can really lie above the anions' bands, and narrow the gap greatly.", "The gap in r²SCAN is usually too narrow, unless a real 4f level lies inside it."], "structure": {"cell": {"a": 7.106, "b": 11.018, "c": 5.104, "beta": 131.81}, "sites": [["Tb", "4e", 0, 0.1284, 0.25], ["Nb", "4e", 0, 0.6081, 0.25], ["O", "8f", 0.1593, 0.2898, 0.6612], ["O", "8f", 0.2466, 0.4675, 0.1997]], "relaxed_in": "r²SCAN", "starting_structure": "a calculated one from the Materials Project"}, "values": {"has_imaginary_modes": false, "highest_frequency_cm-1": 843, "optical_frequencies_at_gamma_cm-1": [119, 121, 129, 143, 156, 171, 180, 187, 189, 202, 219, 239, 241, 282, 327, 329, 340, 341, 376, 379, 422, 435, 448, 462, 537, 587, 633, 660, 661, 685, 702, 791, 812], "highest_longitudinal_frequency_at_gamma_cm-1": 843, "frequencies_at_zone_boundary_cm-1": {"q = (1/2, 1/2, 0)": [66, 104, 105, 118, 124, 148, 156, 163, 171, 174, 176, 208, 210, 214, 234, 260, 283, 309, 322, 354, 373, 374, 406, 428, 437, 441, 475, 486, 614, 641, 642, 663, 726, 785, 810, 812], "q = (1, 0, 0) ≡ (0, 1, 0)": [67, 72, 88, 96, 119, 127, 138, 142, 150, 153, 172, 191, 194, 223, 258, 263, 283, 305, 318, 329, 406, 412, 421, 422, 424, 436, 475, 510, 591, 656, 675, 699, 713, 733, 812, 825], "q = (1/2, 1/2, 1/2)": [73, 94, 109, 116, 133, 137, 155, 160, 180, 180, 199, 203, 221, 233, 241, 262, 309, 323, 329, 333, 369, 378, 396, 435, 439, 450, 467, 481, 612, 621, 660, 660, 699, 791, 804, 840], "q = (0, 0, 1/2)": [94, 94, 111, 111, 122, 122, 148, 148, 202, 202, 216, 216, 231, 231, 265, 265, 325, 325, 333, 333, 369, 369, 394, 394, 442, 442, 471, 471, 617, 617, 668, 668, 741, 741, 806, 806], "q = (1, 0, 1/2)": [96, 96, 103, 103, 124, 124, 154, 154, 198, 198, 217, 217, 221, 221, 238, 238, 334, 334, 342, 342, 367, 367, 408, 408, 445, 445, 473, 473, 623, 623, 653, 653, 739, 739, 814, 814]}, "dispersion_cm-1": {"(ζ, 0, 0)": {"ζ = 0": [0, 0, 0, 119, 121, 129, 144, 156, 180, 186, 189, 189, 219, 239, 240, 241, 282, 327, 329, 340, 370, 376, 391, 422, 435, 448, 462, 537, 627, 633, 661, 685, 702, 791, 800, 812], "ζ = 1/2*": [65, 82, 113, 125, 132, 146, 153, 159, 167, 175, 181, 204, 210, 231, 232, 259, 261, 315, 323, 358, 363, 405, 412, 414, 428, 443, 473, 485, 623, 626, 652, 659, 737, 776, 806, 816], "ζ = 1": [67, 72, 88, 96, 119, 127, 138, 142, 150, 153, 172, 191, 194, 223, 258, 263, 283, 305, 318, 329, 406, 412, 421, 422, 424, 436, 475, 510, 591, 656, 675, 699, 713, 733, 812, 825]}, "(0, ζ, 0)": {"ζ = 0": [0, 0, 0, 119, 121, 129, 143, 158, 171, 180, 187, 189, 202, 219, 241, 280, 302, 327, 329, 340, 341, 376, 379, 422, 435, 462, 491, 544, 587, 660, 661, 685, 702, 746, 812, 826], "ζ = 1/2*": [40, 45, 80, 107, 117, 122, 137, 148, 162, 174, 177, 189, 198, 226, 243, 279, 298, 309, 317, 333, 365, 397, 399, 422, 435, 454, 484, 527, 589, 656, 670, 697, 700, 742, 812, 826], "ζ = 1": [67, 72, 88, 96, 119, 127, 138, 142, 150, 153, 172, 191, 194, 223, 258, 263, 283, 305, 318, 329, 406, 412, 421, 422, 424, 436, 475, 510, 591, 656, 675, 699, 713, 733, 812, 825]}, "(0, 0, ζ)": {"ζ = 0": [0, 0, 0, 119, 121, 129, 156, 156, 180, 182, 189, 200, 219, 233, 239, 241, 282, 327, 329, 340, 343, 376, 406, 422, 435, 448, 462, 537, 633, 657, 661, 685, 702, 791, 799, 812], "ζ = 1/4*": [58, 66, 113, 115, 133, 134, 153, 166, 178, 179, 195, 219, 220, 236, 238, 269, 279, 319, 334, 335, 356, 369, 409, 422, 429, 452, 453, 499, 622, 657, 663, 664, 705, 786, 805, 808], "ζ = 1/2": [94, 94, 111, 111, 122, 122, 148, 148, 202, 202, 216, 216, 231, 231, 265, 265, 325, 325, 333, 333, 369, 369, 394, 394, 442, 442, 471, 471, 617, 617, 668, 668, 741, 741, 806, 806]}}, "density_of_states": {"bin_width_cm-1": 50, "percent_of_modes": [1, 5, 13, 12, 11, 5, 9, 6, 10, 6, 1, 1, 5, 6, 2, 3, 6]}, "mean_frequency_cm-1": 362, "mean_frequency_by_element_cm-1": {"Tb": 138, "Nb": 265, "O": 442}, "debye_temperature_of_the_mean_frequency_K": 695, "widest_gap_cm-1": 43, "branch_groups": [{"branches": 28, "range_cm-1": [0, 544], "kinetic_energy_percent": {"O": 61, "Tb": 21, "Nb": 18}}, {"branches": 8, "range_cm-1": [587, 843], "kinetic_energy_percent": {"O": 88, "Nb": 12}}], "zero_point_energy_meV_per_atom": 67.3, "vibrational_free_energy_meV_per_atom": {"50 K": 67, "100 K": 66, "200 K": 56, "298 K": 39, "600 K": -48, "1000 K": -219}, "vibrational_entropy_J_per_K_mol_atoms": {"50 K": 1.2, "100 K": 5.0, "200 K": 13.0, "298 K": 19.8, "600 K": 34.7, "1000 K": 46.8}, "isochoric_heat_capacity_J_per_K_mol_atoms": {"50 K": 3.0, "100 K": 8.2, "200 K": 15.2, "298 K": 18.9, "600 K": 23.0, "1000 K": 24.2}, "isochoric_specific_heat_at_298_K_J_per_g_K": 0.36, "mean_on_site_force_constant_N_per_m": {"Tb": 219, "Nb": 602, "O": 223}, "rms_displacement_along_one_axis_at_298_K_Å": {"Tb": 0.065, "Nb": 0.063, "O": 0.082}, "rms_displacement_along_one_axis_at_0_K_Å": {"Tb": 0.03, "Nb": 0.032, "O": 0.056}, "rms_displacement_by_axis_at_298_K_Å": {"Tb": {"a": 0.066, "b": 0.064, "c": 0.067}, "Nb": {"a": 0.063, "b": 0.069, "c": 0.059}, "O": {"a": 0.084, "b": 0.081, "c": 0.084}}}, "ground_state": {"method": "r²SCAN", "program": "our DFT code", "energy_above_hull_meV_per_atom": 0, "magnetic_order_without_4f_moments": "none"}, "notes_on_the_results": {"notes": ["The zone's boundary is listed only where a wave doubles the cell. The softest mode there has 57% of its kinetic energy on Tb, 23% on Nb and 20% on O. O moves furthest."]}, "run_times": {"this_property": ["Our DFT code, r²SCAN single point, 85 runs: from 15 s (12 atoms, 72 k-points) to 65 s (24 atoms, 36 k-points) on 4 vCPUs, summing to 51 min.", "Our DFT code, r²SCAN DFPT permittivity and Born charges with their ground state (12 atoms, 60 k-points, 72-point k-mesh for the field's response in a reduced basis, 192-point k-mesh for the sum of the electric susceptibility): 60 s on 16 vCPUs (AMD EPYC).", "phonopy, phonon spectrum and thermal properties from given force constants (12 atoms): 7 s on 4 vCPUs (AMD EPYC).", "phonopy, phonon density of states from given force constants (12 atoms): 4 s on 4 vCPUs (AMD EPYC).", "phonopy, phonon dispersion from given force constants (12 atoms): 2 s on 4 vCPUs (AMD EPYC).", "Together these used 3.7 vCPU-hours."]}}